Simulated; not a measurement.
{"formula": "Cd2UTcO8", "space_group": "Cmmm", "property": "refractive index and optical absorption", "method": {"name": "r²SCAN by independent particles, moved to HSE06's gap, without excitons, local fields, phonons or spin–orbit coupling", "program": "dft", "known_error": "We have no test on magnets, and in our tests on 54 other crystals with direct gaps over 1.2 eV, it missed the refractive index measured below the gap by 3% on average."}, "notes": ["Spin–orbit coupling, which is left out, may change the gap and this spectrum.", "The onsets share the error of HSE06's gap. In our one test on a magnet of a 4d or 5d metal HSE06's gap was about 2 eV wider than the measured one, and in 44 magnetic insulators of 3d metals it missed by 0.7 eV on average.", "The remaining notes are on the crystal's structure and ground state.", "r²SCAN can choose the wrong magnetic order, or give one to a crystal that really has none."], "caution": "Some of these results are doubtful; see the notes after them.", "values": {"refractive_index_at_long_wavelengths": 2.41, "electronic_permittivity": 5.83, "refractive_index_at_589_nm": 2.67, "refractive_index_at_589_nm_by_polarisation": {"along a": 2.86, "along b": 2.35, "along c": 2.77}, "birefringence_at_long_wavelengths": 0.471, "birefringence_at_589_nm": 0.506, "abbe_number": null, "onset_of_direct_absorption_at_1_per_μm_eV": 2.06, "onset_above_band_gap_eV": 0.23, "onset_of_direct_absorption_at_10_per_μm_eV": 3.29, "direct_absorption_at_589_nm_per_μm": 1.4, "efficiency_of_an_ideal_solar_cell_0.5_μm_thick_by_direct_absorption_percent": 16.9}, "structure": {"cell": {"a": 6.899, "b": 7.086, "c": 6.542}, "sites": [["Cd", "4k", 0, 0, 0.2602], ["U", "2b", 0.5, 0, 0], ["Tc", "2c", 0.5, 0, 0.5], ["O", "4g", 0.2173, 0, 0], ["O", "4h", 0.2387, 0, 0.5], ["O", "8n", 0, 0.3197, 0.2674]], "relaxed_in": "r²SCAN", "starting_structure": "a calculated one from the Alexandria database"}, "ground_state": {"method": "r²SCAN", "program": "dft", "energy_above_hull_meV_per_atom": 51, "magnetic_order": "antiferromagnetic"}, "notes_on_the_results": {"notes": ["Every transition is moved up by 1.15 eV, which makes the least direct gap 1.99 eV, as in HSE06. The band gap in HSE06 is 1.83 eV, and without phonons nothing is absorbed between the two.", "The transition across r²SCAN's least direct gap is forbidden or nearly so: its Kane energy 2|p|²/m is under 0.01 eV. The first transition at that point whose mean Kane energy is 1 eV or more lies 2.97 eV higher.", "Some polarisation reaches 1 per μm at 2.02 eV, and at 2.27 eV all of them do, a spread of 0.26 eV. By axis, it is first reached at 2.11 eV along a, 2.02 eV along b and 2.27 eV along c.", "Up to 9 eV, the mean ε₂, smoothed by 0.1 eV, has peaks of 0.67 at 2.3 eV, 9.0 at 4.2 eV and 5.5 at 7.7 eV.", "Light of 589 nm lies above the direct gap, so the index there is the real part of a complex one, which we haven't tested and which can change fast with the wavelength. The mean index rises by 0.0444 from 656 to 486 nm, for an Abbe number of 37.6, which doesn't count, since the crystal absorbs at or near those wavelengths.", "Sunlight (AM1.5G) offers 19.0 mA/cm² above the band gap of 1.83 eV, of which a film 500 nm thick on a mirror, with no reflection at its front, absorbs 12.1 by direct transitions. With only the radiative loss of a perfect absorber with that gap, a film's efficiency would be 16.9%. That is as uncertain as the absorption near the edge.", "The shift exceeds the gap that it corrects, so the strength of the absorption near the edge is uncertain. Where that absorption is strong, the index is uncertain too, even at long wavelengths. In a magnet one shift for all transitions is crude, and those within an ion's own shell, which colour many such crystals, are missing. With uranium, spin–orbit coupling could lower the edge by anything from almost nothing to about 1.2 eV, and no value from this spectrum is corrected for that. If p, d or f levels of uranium form a band edge, spin–orbit coupling mixes them, which can brighten a weak or forbidden transition, though not one that parity forbids, and can shrink the spread between polarisations. r²SCAN misplaces the f levels of uranium, so the transitions from or to them are unreliable.", "The order of its spins splits polarisations that the given structure makes alike, so the spread of the onsets is unsure, and the birefringence may owe something to that order.", "The remaining notes are on the crystal's structure and ground state.", "Without a U, the gap in r²SCAN of a compound with moments on an open d shell can be several times too narrow."]}, "run_times": {"this_property": ["HSE06 single point with band energies (24 atoms, 30 k-points, bands at 7 k-points, spin-polarised): 8.7 min on 16 vCPUs (Intel Xeon).", "r²SCAN single point with independent-particle optics, 2 runs (24 atoms, 128 k-points, spin-polarised): 71 s (1 k-point for the optics, 65 empty bands) and 24 min (104 empty bands, k·p interpolation between the k-points) on 16 vCPUs (Intel Xeon).", "Together these used 9.1 vCPU-hours."]}}